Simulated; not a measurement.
{"formula": "BaEuAg2", "space_group": "Pmn2_1", "property": "relaxed structure and formation energy", "method": {"name": "r²SCAN", "program": "dft", "known_error": "On alloys and other crystals with few anions or none in our tests, it missed measured formation enthalpies by 0.05 eV per atom and volumes by 1.5% on average. Its competing phases and elements may have used any of our builds. Put on one zero, their energies agreed within 0.13 meV per atom in nine of ten, but about one magnetic run in fifty ended in another state."}, "notes": ["The hull is built from a list of measured and predicted phases of these elements, in the same method. Most of those were relaxed by a learned potential and then loosely by DFT, which in a few left the potential's cell as it was.", "In our tests the cohesive energies of 22 transition metals missed by 0.4 eV per atom on average, and a compound carries its elements' errors in proportion.", "The states at the Fermi level are averaged over about 0.1 eV.", "A label such as Ag1 counts that element's sites, in the structure's order.", "Our list of phases has no other structure of this formula, so none was compared.", "r²SCAN puts Eu's filled 4f levels too high, which narrows the gap of a compound of divalent Eu or closes it, and its volume can be 5% too small.", "r²SCAN can choose the wrong magnetic order in a metal."], "values": {"formation_energy_eV_per_atom": -0.267, "energy_above_hull_meV_per_atom": 15, "cohesive_energy_eV_per_atom": 2.76, "band_gap_eV": 0.0, "states_at_fermi_level_per_eV_per_atom": 0.65, "unenhanced_sommerfeld_coefficient_mJ_per_K2_per_mol_of_atoms": 1.52, "density_g_per_cm3": 6.48, "volume_Å3_per_atom": 32.36, "magnetic_order": "ferromagnetic", "kind_of_order_is_decided_in_this_method": true, "net_moment_μB_per_formula_unit": 7.4, "dimensions_of_bonding": 3, "is_polar": true, "nearest_neighbours_Å": {"Ag–Ag": 2.93, "Eu–Ag": 3.2, "Ba–Ag": 3.44}, "neighbours": {"Ba": "7 Ag at 3.44 to 3.57 Å, 4 Ba at 4.19 Å and 2 Eu at 4.22 Å", "Eu": "7 Ag at 3.20 to 3.45 Å, 4 Eu at 4.15 Å and 2 Ba at 4.22 Å", "Ag1": "2 Ag at 2.93 Å, 3 Eu (1 at 3.20 and 2 at 3.30 Å) and 4 Ba (1 at 3.44, 1 at 3.51 and 2 at 3.57 Å)", "Ag2": "2 Ag at 2.93 Å (111° apart), 4 Eu (2 at 3.26, 1 at 3.27 and 1 at 3.45 Å) and 3 Ba (2 at 3.50 and 1 at 3.57 Å)"}, "lowest_mixture_of_other_formulas": [{"formula": "BaAg", "space_group": "Pnma", "share_of_atoms": 0.5, "formation_energy_eV_per_atom": -0.267, "structure_is_from": "the Materials Project"}, {"formula": "EuAg", "space_group": "Pnma", "share_of_atoms": 0.5, "formation_energy_eV_per_atom": -0.296, "structure_is_from": "the Materials Project"}], "energy_above_that_mixture_meV_per_atom": 15}, "structure": {"cell": {"a": 4.842, "b": 8.396, "c": 6.369}, "sites": [["Ba", "2a", 0, 0.0737, 0], ["Eu", "2a", 0, 0.5663, 0.2361], ["Ag", "2a", 0, 0.239, 0.4938], ["Ag", "2a", 0, 0.693, 0.7509]], "relaxed_in": "r²SCAN", "before_relaxation": {"source": "a calculated one from the Open Quantum Materials Database", "space_group": "Pmn2_1", "cell": {"a": 4.981, "b": 7.933, "c": 6.26}, "sites": [["Ba", "2a", 0, 0.0703, 0], ["Eu", "2a", 0, 0.5708, 0.2229], ["Ag", "2a", 0, 0.2508, 0.4997], ["Ag", "2a", 0, 0.6756, 0.7318]]}}, "notes_on_the_results": {"notes": ["DFT reaches this structure both by itself and after a learned potential has taken the relaxation's first steps. No distortion of lower symmetry was looked for, except any that an order of spins or orbitals brings, so the crystal may be unstable against one.", "The formation energy is relative to bcc Ba, distorted bcc Eu (antiferromagnetic in r²SCAN) and fcc Ag.", "The relaxed crystal is itself among the listed phases, one from OQMD."]}, "run_times": {"relaxation_and_ground_state": ["The learned potential PET-OMat, first guess at the structure, which DFT may not use (8 atoms): 12 s on 4 vCPUs (AMD EPYC).", "r²SCAN single point, 7 runs (8 atoms, spin-polarised): from 14 s (36 k-points) to 29 s (160 k-points, light settings) on 4 vCPUs (AMD EPYC), summing to 2.5 min.", "r²SCAN single point, 8 runs (spin-polarised): from 19 s (16 atoms, 72 k-points, light settings) to 67 s (16 atoms, 80 k-points, light settings) on 16 vCPUs, summing to 5.3 min.", "r²SCAN relaxation, 2 runs (8 atoms, spin-polarised): 10 s (72 k-points, 4 steps) and 20 s (160 k-points, 5 steps) on 16 vCPUs (AMD EPYC).", "r²SCAN single point with band energies (8 atoms, 320 k-points, bands at 170 k-points, spin-polarised): 93 s on 16 vCPUs (Intel Xeon).", "Together these used 2.2 vCPU-hours."]}}